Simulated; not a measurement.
{"material": "amorphous Hf₅₉Ta₃₁Sc₁₀ oxide", "family": "amorphous high-κ oxides", "design": {"base": "Hf", "second": "Sc", "second_percent": 10, "third": "Ta", "third_percent": 31, "fourth": null, "fourth_percent": 0, "nitrogen": 0}, "nominal_atomic_percent": {"Hf": 19.0, "O": 67.79, "Sc": 3.22, "Ta": 9.98}, "method": "One cell of this glass, which learned potentials quenched from the melt and DFT then relaxed. One cell's values scatter about the glass's. Springs kept the hot anions from pairing. So fast a quench leaves more disorder than a real glass has, and the composition may really crystallise or unmix. VASP then calculated the cells in r²SCAN+rVV10 at one k-point, without spin. A cell counts as relaxed if no force is over 0.15 eV/Å. A learned potential proposes how the ions follow a strain or a field, and directions in which it slides are pinned. That can leave one cell's modulus a fifth too high. The moduli are Voigt's averages, an upper bound. Neighbours are counted within 1.32 times the cation's usual distance to its three nearest anions, and their means are over the cations. The mean bond length averages each kind of bond's median. The formation energy is from the elements' crystals and molecules, whose runs had their own cutoff and k-meshes, with no correction. The electrons' responses are plain r²SCAN's. The spectrum is of independent electrons on a finer mesh, with the empty bands raised by HSE06's shift. Tauc's line is fitted where α is 30,000 to 200,000 per cm, and no gap is given where it ends well below the cells' lowest transitions. The index is at 633 nm, from ε∞ in a finite field, with that spectrum's dispersion.", "check_against_measurements": {"summary": "Against measurements on dense films and bulk glasses of oxides and oxynitrides, this method's mean error, and its root-mean-square error in a change, were: density 1% low and 5% (45 cases); Young's modulus 18% low and 21% (29 cases); index 1% high and 3% (34 cases); dielectric constant κ 3% low and 37% (76 cases); Tauc gap 13% low and 23% (31 cases, and 1 with no value). Over amorphous materials of all sorts, they were 1% high and 2% for 50 bond lengths, and 1% high and 13% for 53 coordination numbers. No formation energy or thermal conductivity was compared.", "properties": {"density": {"bar": "met", "least_change_taken_as_resolved": "12%"}, "Young's modulus": {"bar": "missed, with an error in a change of 21% (23% among films), against a bar of 11% and 64% for predicting no change", "least_change_taken_as_resolved": "26%"}, "refractive index": {"bar": "missed, with an error in a change of 4.1% among films, against a bar of 3.5% and 19% for predicting no change", "least_change_taken_as_resolved": "7%"}, "dielectric constant κ": {"bar": "missed, with an error in a change of 37% (45% among films), against a bar of 15% and 90% for predicting no change", "least_change_taken_as_resolved": "57%"}, "Tauc gap": {"bar": "missed, with an error in a change of 23%, against a bar of 9% and 39% for predicting no change", "least_change_taken_as_resolved": "26%"}, "mean bond length": {"bar": "missed, with an error in a change of 2.7% among films, against a bar of 2% and 22% for predicting no change", "least_change_taken_as_resolved": "4%"}, "mean coordination number": {"bar": "missed, with an error in a change of 13% (15% among films), against a bar of 10% and 69% for predicting no change", "least_change_taken_as_resolved": "17%"}}}, "atoms_in_the_cell": {"Hf": 19, "O": 69, "Sc": 4, "Ta": 10}, "density_g_per_cm3": 8.257, "youngs_modulus_gpa": 127.19, "mean_coordination": 5.97, "mean_bond_length_angstrom": 2.066, "formation_energy_ev_per_atom": -3.494, "static_dielectric_constant": 18.012, "refractive_index": 2.095, "tauc_gap_ev": 4.987, "bulk_modulus_gpa": 85.602, "shear_modulus_gpa": 50.78, "electronic_dielectric_constant": 4.24, "hse06_gap_between_levels_at_gamma_ev": 4.825, "failures": [], "structure_from_the_learned_potential": {"cubic_cell_side_angstrom": 10.988, "positions_angstrom": {"Hf": [[2.239, 8.98, 8.566], [8.846, 2.478, 5.707], [5.329, 1.493, 4.258], [7.808, 7.048, 9.854], [2.688, 9.535, 4.555], [0.262, 0.556, 3.626], [1.601, 3.451, 4.451], [8.714, 7.151, 6.944], [7.848, 3.381, 2.331], [10.574, 8.716, 10.086], [9.422, 5.765, 4.106], [3.712, 3.784, 6.924], [1.926, 5.763, 9.579], [0.633, 3.308, 8.194], [3.602, 1.538, 9.826], [1.319, 6.361, 6.022], [2.655, 0.667, 6.817], [9.49, 8.703, 2.717], [2.7, 9.728, 1.288]], "O": [[2.89, 7.693, 1.645], [9.44, 10.655, 9.924], [5.673, 0.699, 2.496], [7.749, 9.793, 1.844], [7.156, 8.951, 10.292], [2.731, 5.02, 5.579], [2.65, 4.055, 8.578], [3.993, 3.055, 4.734], [0.937, 7.461, 9.2], [10.68, 7.088, 2.923], [0.027, 0.764, 1.402], [3.967, 9.806, 3.056], [4.814, 5.232, 1.717], [2.901, 0.754, 0.721], [1.088, 5.992, 0.584], [9.579, 6.898, 10.905], [4.816, 9.32, 0.666], [9.159, 4.979, 2.12], [6.508, 4.042, 9.264], [4.095, 0.329, 5.35], [1.527, 2.188, 10.093], [8.168, 7.339, 3.373], [2.591, 9.525, 6.653], [5.327, 5.969, 4.361], [8.865, 4.184, 10.559], [10.279, 6.954, 5.761], [7.715, 6.138, 5.43], [7.13, 1.309, 5.062], [6.601, 3.553, 0.843], [8.603, 1.691, 1.946], [0.251, 4.512, 9.799], [1.615, 9.374, 10.624], [2.614, 4.711, 3.037], [1.438, 9.911, 2.872], [6.388, 9.621, 4.253], [10.153, 9.309, 0.992], [4.341, 8.595, 8.956], [0.804, 5.289, 7.566], [2.074, 7.62, 4.504], [6.399, 10.335, 7.783], [5.995, 3.326, 3.345], [5.097, 7.939, 5.904], [3.877, 5.974, 10.277], [4.984, 5.292, 7.259], [8.528, 3.862, 4.304], [9.163, 8.176, 8.637], [8.523, 5.612, 8.339], [6.371, 6.31, 10.98], [0.743, 1.242, 7.729], [9.863, 3.616, 7.058], [9.745, 10.276, 3.84], [0.366, 5.042, 4.507], [1.8, 2.021, 2.95], [9.082, 0.438, 6.737], [0.298, 3.571, 1.302], [9.711, 2.192, 9.044], [5.764, 7.815, 2.67], [4.054, 1.953, 7.749], [7.811, 8.57, 5.879], [7.51, 2.807, 7.245], [6.591, 7.335, 8.183], [5.346, 0.517, 10.114], [1.931, 2.732, 6.338], [10.697, 2.214, 4.656], [2.899, 10.924, 8.74], [4.063, 3.216, 10.793], [1.458, 0.117, 5.133], [2.816, 7.045, 7.628], [0.27, 9.801, 8.338]], "Sc": [[7.318, 10.472, 6.032], [9.049, 0.115, 0.878], [1.62, 6.514, 2.575], [4.685, 7.168, 0.92]], "Ta": [[5.436, 4.484, 10.752], [4.529, 4.614, 3.461], [8.37, 3.721, 8.63], [10.298, 5.074, 0.457], [4.819, 7.112, 7.519], [1.311, 2.016, 1.003], [5.875, 9.811, 2.33], [6.551, 7.567, 4.503], [5.769, 9.835, 9.433], [10.144, 0.41, 8.296]]}}, "structure_relaxed_by_dft": {"cubic_cell_side_angstrom": 10.925, "positions_angstrom": {"Hf": [[2.189, 8.934, 8.523], [8.813, 2.425, 5.644], [5.283, 1.466, 4.186], [7.88, 6.684, 9.817], [2.705, 9.519, 4.533], [0.291, 0.588, 3.532], [1.593, 3.415, 4.447], [8.611, 7.136, 6.892], [7.805, 3.35, 2.404], [10.472, 8.678, 10.071], [9.372, 5.78, 4.07], [3.764, 3.77, 6.891], [1.913, 5.754, 9.502], [0.709, 3.284, 8.17], [3.744, 1.436, 9.782], [1.317, 6.339, 5.986], [2.625, 0.682, 6.794], [9.439, 8.715, 2.686], [2.684, 9.653, 1.272]], "O": [[2.909, 7.635, 1.654], [9.305, 10.505, 9.857], [5.631, 0.755, 2.387], [7.745, 9.846, 1.823], [7.172, 8.678, 10.348], [2.752, 4.983, 5.539], [2.689, 4.087, 8.517], [3.947, 3.001, 4.739], [0.894, 7.424, 9.116], [10.623, 7.083, 2.898], [0.11, 0.839, 1.333], [3.966, 9.805, 3.01], [4.821, 5.167, 1.75], [2.925, 0.698, 0.67], [1.075, 6.026, 0.579], [9.551, 6.98, 0.082], [4.784, 9.251, 0.61], [9.101, 4.929, 2.094], [6.332, 3.799, 9.232], [4.118, 0.288, 5.371], [1.547, 2.21, 9.972], [8.121, 7.329, 3.297], [2.512, 9.483, 6.616], [5.247, 6.016, 4.336], [8.678, 4.646, 10.349], [10.21, 6.921, 5.736], [7.636, 6.135, 5.337], [7.098, 1.305, 4.954], [6.615, 3.456, 0.855], [8.679, 1.7, 2.086], [0.228, 4.491, 9.748], [1.584, 9.294, 10.56], [2.584, 4.67, 3.004], [1.439, 9.845, 2.864], [6.347, 9.617, 4.167], [10.165, 9.399, 1.023], [4.3, 8.539, 8.92], [0.785, 5.229, 7.499], [2.093, 7.584, 4.484], [6.501, 10.197, 7.816], [5.949, 3.327, 3.393], [5.078, 7.987, 5.878], [3.821, 5.89, 10.26], [5.015, 5.291, 7.191], [8.514, 3.881, 4.322], [9.128, 7.953, 8.64], [8.296, 5.479, 8.062], [6.28, 6.16, 10.86], [0.639, 1.239, 7.722], [9.809, 3.416, 7.113], [9.72, 10.258, 3.846], [0.393, 5.051, 4.46], [1.87, 2.031, 2.919], [8.971, 0.43, 6.653], [0.323, 3.584, 1.265], [9.301, 2.072, 9.158], [5.753, 7.799, 2.595], [4.058, 1.931, 7.732], [7.769, 8.562, 5.797], [7.345, 2.897, 7.025], [6.557, 7.341, 8.197], [5.449, 0.422, 10.065], [1.935, 2.716, 6.365], [10.682, 2.235, 4.609], [2.828, 10.882, 8.723], [3.931, 3.123, 10.889], [1.5, 0.195, 5.068], [2.797, 6.991, 7.601], [0.19, 9.738, 8.279]], "Sc": [[7.186, 10.426, 5.983], [9.048, 0.213, 0.843], [1.619, 6.5, 2.614], [4.688, 7.108, 0.895]], "Ta": [[5.355, 4.369, 10.767], [4.466, 4.601, 3.506], [8.183, 3.604, 8.521], [10.27, 5.112, 0.468], [4.811, 7.109, 7.48], [1.428, 2.078, 0.949], [5.866, 9.798, 2.25], [6.506, 7.557, 4.436], [5.861, 9.604, 9.446], [9.985, 0.388, 8.245]]}}, "run_times": ["melt and quench on the learned potential PET-MAD-S 1.6 (with VASP's single points, to correct its pressure), 6 runs (96 to 103 atoms): 5,163 to 9,112 s each on 4 vCPUs (AMD EPYC, Intel Xeon).", "r²SCAN+rVV10 relaxation in VASP, 6 runs (96 to 103 atoms): 646 to 1,947 s each on 16 vCPUs (AMD EPYC, Intel Xeon).", "r²SCAN response to a field in VASP, 4 runs (97 to 103 atoms): 1,256 to 3,378 s each on 16 vCPUs (AMD EPYC, Intel Xeon).", "r²SCAN+rVV10 force constants in VASP, 4 runs (97 to 103 atoms): 620 to 742 s each on 16 vCPUs (AMD EPYC, Intel Xeon).", "r²SCAN+rVV10 elastic constants in VASP, 6 runs (96 to 103 atoms): 1,022 to 1,781 s each on 16 vCPUs (AMD EPYC, Intel Xeon).", "HSE06 levels in VASP, 4 runs (97 to 103 atoms): 222 to 370 s each on 16 vCPUs (AMD EPYC, Intel Xeon).", "r²SCAN optical spectrum in VASP, 4 runs (97 to 103 atoms): 426 to 1,022 s each on 16 vCPUs (AMD EPYC, Intel Xeon)."]}